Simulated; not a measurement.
{"formula": "Bi6O8S", "space_group": "R-3", "property": "lattice thermal conductivity", "of": {"temperature_K": 600}, "method": {"name": "the phonons' Boltzmann equation with three-phonon, four-phonon and isotope scattering, and wave-like tunnelling between branches, on forces from r²SCAN", "program": "The DFT code, phono3py 4.13 and FourPhonon 1.3, with our own scripts for the force constants", "known_error": "In our tests near 300 K, some in PBEsol, crystals that were too anharmonic for this method or had imaginary modes came out at 0.3 to 4 times the measured value."}, "notes": ["The crystal is taken as perfectly ordered, and any mixing of its elements on one kind of site, as in a solid solution, would usually lower the conductivity, and greatly if their masses differ widely.", "Wavevectors q are in the reciprocal axes of the conventional cell.", "The vibrations are calculated without spin–orbit coupling, which can shift them with such heavy atoms.", "The remaining notes are on the crystal's structure and ground state.", "With spin–orbit coupling a gap in r²SCAN is usually too narrow, so it needn't be nearer the real one than the gap without."], "caution": "Some of these results are doubtful; see the notes after them.", "values": {"conductivity_W_per_m_K": null}, "structure": {"cell": {"a": 6.885, "c": 20.487}, "sites": [["Bi", "18f", 0.0004, 0.3203, 0.428], ["O", "6c", 0, 0, 0.404], ["O", "18f", 0.0529, 0.6417, 0.8002], ["S", "3a", 0, 0, 0]], "relaxed_in": "r²SCAN", "starting_structure": "a calculated one from the Alexandria database"}, "ground_state": {"method": "r²SCAN", "program": "dft", "energy_above_hull_meV_per_atom": 26, "magnetic_order": "none"}, "notes_on_the_results": {"notes": ["The conductivity isn't settled, since at 600 K the calculated widths of its phonons are on average 28.9% of their frequencies, counting none as over 100%, and we trust this perturbation theory only up to 8%. Without four-phonon scattering, whose calculated rates are unsure once they are so high, the mean width would be 17.0%. The fitted force constants give no imaginary phonon.", "The solution itself came to 0.71 W/(m K), as a mean over directions. That and the figures below may be far off, and count as no values. In our tests, crystals that were too anharmonic mostly came out at 0.4 to 0.9 times their measured conductivities, but CuI at 4 times. The force constants were fitted to the forces in 92 randomly displaced supercells, with Born charges found by perturbation theory with r²SCAN.", "By direction, the solution came to 0.81 W/(m K) in the plane of a and b, and 0.52 along c.", "The heat capacity is 2.12 MJ/(m³ K). In displacements as large as classical thermal motion's, the cubic forces are 22% of the harmonic ones. The strongest bonds set that figure, which says little of a loosely held atom. Over all the modes, most of which carry little heat, the phonons' widths are on average 28.9% of their frequencies, and would be 17.0% without four-phonon scattering. Four-phonon collisions make 35% of the scattering of those that carry the heat.", "Half of the heat is carried by phonons below 54 cm⁻¹, and nine tenths below 422, in a spectrum that reaches 624 and whose widest gap runs from 474 to 510. Half is carried by free paths of over 0.29 nm, in modes that hold 4.7% of the heat capacity. Half is carried by phonons that are faster than 1.5 km/s, and half by those that live longer than 0.31 ps. These medians follow whichever modes still carry the heat, so more scattering can raise them.", "By frequency, in steps of 50 cm⁻¹ from zero, the shares of the heat are 49, 10, 8, 5, 4, 4, 1, 6, 7 and 1%, with 5% above 500. By branch, counted from the lowest at each wavevector, the first 6 carry 21, 17, 8, 2, 2 and 2%, and the other 39 together 48%.", "These are the 8 modes with the largest shares of the heat on this mesh of 441 wavevectors, each with its number of equivalent wavevectors, its frequency, speed and lifetime, and their joint share: branch 1 at q = (1/7, 0, 0), ×6, 11 cm⁻¹, 1.5 km/s, 7.4 ps, 5.2%; branch 2 at q = (1/7, 0, 0), ×6, 15 cm⁻¹, 1.9 km/s, 4.1 ps, 4.3%; branch 1 at q = (0, 1/7, 1/3), ×6, 15 cm⁻¹, 1.6 km/s, 4.5 ps, 2.9%; branch 2 at q = (1/7, 0, 1/3), ×6, 17 cm⁻¹, 1.8 km/s, 3.5 ps, 2.8%; branch 1 at q = (1/7, 0, 1/3), ×6, 15 cm⁻¹, 1.5 km/s, 4.6 ps, 2.5%; branch 2 at q = (0, 1/7, 1/3), ×6, 16 cm⁻¹, 1.7 km/s, 2.8 ps, 2.0%; branch 1 at q = (1/7, 1/7, 0), ×6, 21 cm⁻¹, 1.7 km/s, 2.7 ps, 1.7%; branch 3 at q = (1/7, 0, 0), ×6, 20 cm⁻¹, 2.3 km/s, 0.94 ps, 1.5%. The modes nearest Γ also stand for the longer waves that the mesh misses, so their shares, and those of the lowest frequencies, depend on the mesh. The four-phonon rates are sampled at random, so the lifetime and share of a mode that is scattered mostly that way can be far off.", "It would be 13% higher without four-phonon scattering, the same with one isotope of each element, and the same by relaxation times. Tunnelling between modes gives 81% of it, or 0.58 W/(m K), which is left out of the shares of the heat above. In grains of 100 nm, whose walls scatter every phonon, it is 0.71 W/(m K), or 100% as much. Of the heat in those grains, tunnelling aside, half is carried below 58 cm⁻¹ and nine tenths below 426, and the lowest three branches carry 45%. With the bulk crystal's tunnelling, the conductivity within such a grain is 0.81 W/(m K) along a, 0.81 along b and 0.51 along c. Tunnelling isn't calculated again for the mean values without four-phonon scattering, with one isotope of each element and in grains, but is held at 0.58 W/(m K).", "By the fitted force constants, the lowest optical mode at Γ is 56 cm⁻¹, moving the atoms mostly perpendicular to c, with 99% of its kinetic energy on Bi; and the lowest mode of the waves that double the cell, at q = (0, 0, 3/2), is 21 cm⁻¹, moving the atoms mostly perpendicular to c, with 92% of its kinetic energy on Bi. Under 40 cm⁻¹ the fit can be off by tens of cm⁻¹, and can hide a weak instability.", "At 600 K its phonons are strongly damped. Heat then also shifts their frequencies, which is left out, and can change the value by a third or more.", "A separate calculation of its harmonic spectrum, by frozen waves, found no imaginary mode at its own wavevectors.", "The remaining notes are on the crystal's structure and ground state.", "The crystal's relaxation moved far from the starting structure.", "Without spin–orbit coupling, a wide gap in r²SCAN of an oxide of Bi is typically within about 10% of the measured edge of absorption."]}, "run_times": {"this_property": ["Drawing of randomly displaced supercells: 1 s on 4 vCPUs (Intel Xeon).", "r²SCAN single point, 52 runs: from 16 s (45 atoms, 4 k-points) to 52 s (75 atoms, 2 k-points) on 4 vCPUs, summing to 22 min.", "r²SCAN single point, 44 runs: from 9 s (45 atoms, 9 k-points) to 28 s (75 atoms, 2×2×2 k-mesh) on 16 vCPUs (AMD EPYC), summing to 10 min.", "r²SCAN DFPT permittivity and Born charges with their ground state (15 atoms, 4×4×4 k-mesh, further k-points of its own for the field's response): 18 s on 16 vCPUs (AMD EPYC).", "phono3py and FourPhonon, phonon Boltzmann transport with three-phonon scattering and randomly sampled four-phonon processes, after a fit of force constants to given forces (15 atoms, 441 three-phonon q-points): 8.0 min on 16 vCPUs (Intel Xeon).", "Together these used 6.4 vCPU-hours."]}}